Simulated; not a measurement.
{"formula": "Sc3Hf5N8", "space_group": "R-3m", "property": "phonon spectrum", "method": {"name": "harmonic phonons by finite displacements in r²SCAN", "program": "The DFT code for the forces and phonopy 4.13 for the interpolation, with our own scripts for the force constants and sums", "known_error": "In our tests on crystals that r²SCAN makes metals without moments, the entropy at 298 K was typically 2% from the measured one and at worst 13% too low (13 crystals), the highest optical frequency at Γ, without any longitudinal shift, typically 4% and at worst 14% (14), and the zone's boundary wasn't tested."}, "notes": ["The force constants are from frozen waves at 4 distinct wavevectors, on a superlattice that is at least 12 Å across.", "The electrons are smeared by 0.15 eV, which weakens any anomaly that comes from the Fermi surface.", "The sums over the modes are given whether or not the crystal survives to each temperature, and leave out anharmonicity, thermal expansion and the electrons' part.", "The k-points can move a metal's low modes far: in our tests a denser mesh raised one by half in one metal, and made a large imaginary one real in another.", "An instability that the Fermi surface causes between the calculated wavevectors could be missed, as could a weak one to a uniform strain.", "The Debye temperature is that of a Debye spectrum with the same mean frequency, and can lie far from the usual one, which rests on the sound waves.", "The dispersion's lines are in the reciprocal axes of the conventional cell, and run from Γ up to the wave that doubles the primitive cell. A point with * is interpolated, which is least sure for the lowest branches, and can make a real mode imaginary.", "Wavevectors q are in the reciprocal axes of the conventional cell.", "The values leave out spin–orbit coupling."], "structure": {"cell": {"a": 6.38, "c": 15.637}, "sites": [["Sc", "9d", 0.5, 0, 0.5], ["Hf", "3a", 0, 0, 0], ["Hf", "3b", 0, 0, 0.5], ["Hf", "9e", 0.5, 0, 0], ["N", "6c", 0, 0, 0.2516], ["N", "18h", 0.166, 0.834, 0.584]], "relaxed_in": "r²SCAN", "starting_structure": "a calculated one from the Alexandria database"}, "values": {"has_imaginary_modes": false, "highest_frequency_cm-1": 566, "optical_frequencies_at_gamma_cm-1": [125, 125, 127, 135, 135, 136, 147, 147, 162, 175, 175, 185, 213, 213, 257, 275, 275, 287, 300, 300, 328, 480, 480, 483, 491, 491, 492, 495, 495, 497, 497, 500, 500, 500, 500, 502, 514, 514, 516, 526, 526, 559, 562, 562, 566], "frequencies_at_zone_boundary_cm-1": {"q = (0, 0, 3/2)": [94, 94, 128, 128, 140, 141, 141, 141, 143, 143, 143, 153, 193, 193, 196, 216, 216, 258, 260, 260, 271, 304, 304, 327, 479, 479, 492, 494, 498, 498, 498, 498, 498, 499, 512, 512, 514, 514, 515, 518, 518, 519, 519, 525, 529, 535, 535, 535], "q = (1/2, 0, 1/2)": [103, 103, 112, 117, 138, 139, 140, 142, 146, 147, 150, 161, 161, 168, 188, 226, 261, 264, 266, 284, 286, 286, 286, 317, 481, 485, 488, 493, 495, 496, 497, 498, 502, 504, 505, 506, 506, 515, 517, 517, 517, 523, 526, 526, 529, 532, 533, 534], "q = (0, 1/2, 1)": [112, 114, 114, 119, 127, 128, 132, 132, 138, 138, 140, 146, 165, 167, 170, 208, 255, 258, 260, 268, 269, 270, 272, 303, 468, 471, 475, 475, 477, 479, 479, 480, 482, 485, 493, 494, 494, 500, 500, 501, 502, 505, 506, 522, 527, 537, 540, 541]}, "dispersion_cm-1": {"(ζ, 0, 0)": {"ζ = 0": [0, 0, 0, 125, 125, 127, 135, 135, 136, 147, 147, 162, 175, 175, 185, 213, 213, 257, 275, 275, 287, 300, 300, 328, 480, 480, 483, 491, 491, 492, 495, 495, 497, 497, 499, 499, 500, 500, 502, 514, 514, 516, 526, 526, 559, 562, 562, 566], "ζ = 3/4*": [81, 93, 117, 129, 129, 135, 137, 139, 140, 143, 149, 162, 175, 180, 184, 220, 227, 257, 266, 271, 277, 294, 295, 319, 476, 483, 485, 491, 491, 492, 493, 494, 495, 497, 500, 503, 505, 506, 509, 512, 516, 521, 524, 527, 531, 532, 536, 537], "ζ = 3/2": [112, 114, 114, 119, 127, 128, 132, 132, 138, 138, 140, 146, 165, 167, 170, 208, 255, 258, 260, 268, 269, 270, 272, 303, 468, 471, 475, 475, 477, 479, 479, 480, 482, 485, 493, 494, 494, 500, 500, 501, 502, 505, 506, 522, 527, 537, 540, 541]}, "(ζ, ζ, 0)": {"ζ = 0": [0, 0, 0, 125, 125, 127, 135, 135, 136, 147, 147, 162, 175, 175, 185, 213, 213, 257, 275, 275, 287, 300, 300, 328, 480, 480, 483, 491, 491, 492, 495, 495, 497, 497, 499, 499, 500, 500, 502, 514, 514, 516, 526, 526, 559, 562, 562, 566], "ζ = 1/3*": [105, 108, 117, 119, 128, 129, 136, 138, 144, 150, 153, 153, 158, 164, 175, 224, 253, 256, 271, 274, 278, 284, 289, 294, 476, 481, 481, 483, 483, 486, 487, 492, 494, 495, 499, 499, 501, 503, 507, 507, 512, 517, 520, 522, 524, 527, 528, 536], "ζ = 1/2": [112, 114, 114, 119, 127, 128, 132, 132, 138, 138, 140, 146, 165, 167, 170, 208, 255, 258, 260, 268, 269, 270, 272, 303, 468, 471, 475, 475, 477, 479, 479, 480, 482, 485, 493, 494, 494, 500, 500, 501, 502, 505, 506, 522, 527, 537, 540, 541]}, "(0, 0, ζ)": {"ζ = 0": [0, 0, 0, 125, 125, 127, 135, 135, 136, 147, 147, 162, 175, 175, 185, 213, 213, 257, 275, 275, 287, 300, 300, 328, 480, 480, 483, 491, 491, 492, 495, 495, 497, 497, 499, 499, 500, 500, 502, 514, 514, 516, 526, 526, 559, 562, 562, 566], "ζ = 3/4*": [63, 63, 97, 128, 128, 131, 138, 138, 139, 145, 145, 158, 184, 184, 189, 215, 215, 258, 267, 267, 280, 302, 302, 327, 483, 483, 489, 489, 492, 492, 495, 497, 497, 497, 502, 502, 506, 506, 511, 515, 515, 522, 524, 524, 546, 551, 551, 551], "ζ = 3/2": [94, 94, 128, 128, 140, 141, 141, 141, 143, 143, 143, 153, 193, 193, 196, 216, 216, 258, 260, 260, 271, 304, 304, 327, 479, 479, 492, 494, 498, 498, 498, 498, 498, 499, 512, 512, 514, 514, 515, 518, 518, 519, 519, 525, 529, 535, 535, 535]}}, "density_of_states": {"bin_width_cm-1": 40, "percent_of_modes": [0, 1, 5, 18, 7, 3, 9, 6, 0, 0, 0, 3, 35, 12, 0]}, "mean_frequency_cm-1": 346, "mean_frequency_by_element_cm-1": {"Sc": 270, "Hf": 146, "N": 499}, "debye_temperature_of_the_mean_frequency_K": 664, "widest_gap_cm-1": 140, "branch_groups": [{"branches": 15, "range_cm-1": [0, 196], "kinetic_energy_percent": {"Hf": 96}}, {"branches": 9, "range_cm-1": [208, 328], "kinetic_energy_percent": {"Sc": 92}}, {"branches": 24, "range_cm-1": [468, 566], "kinetic_energy_percent": {"N": 98}}], "zero_point_energy_meV_per_atom": 64.3, "vibrational_free_energy_meV_per_atom": {"50 K": 64, "100 K": 63, "200 K": 54, "298 K": 38, "600 K": -48, "1000 K": -217}, "vibrational_entropy_J_per_K_mol_atoms": {"50 K": 1.0, "100 K": 4.4, "200 K": 12.3, "298 K": 19.2, "600 K": 34.3, "1000 K": 46.5}, "isochoric_heat_capacity_J_per_K_mol_atoms": {"50 K": 2.7, "100 K": 7.7, "200 K": 15.2, "298 K": 19.3, "600 K": 23.3, "1000 K": 24.3}, "isochoric_specific_heat_at_298_K_J_per_g_K": 0.272, "mean_on_site_force_constant_N_per_m": {"Sc": 202, "Hf": 251, "N": 208}, "rms_displacement_along_one_axis_at_298_K_Å": {"Sc": 0.056, "Hf": 0.051, "N": 0.06}, "rms_displacement_along_one_axis_at_0_K_Å": {"Sc": 0.038, "Hf": 0.027, "N": 0.05}, "rms_displacement_by_axis_at_298_K_Å": {"Sc": {"c": 0.056, "perpendicular to c": 0.056}, "Hf": {"c": 0.051, "perpendicular to c": 0.051}, "N": {"c": 0.06, "perpendicular to c": 0.06}}}, "ground_state": {"method": "r²SCAN", "program": "dft", "energy_above_hull_meV_per_atom": 1, "magnetic_order": "none"}, "notes_on_the_results": {"notes": ["The zone's boundary is listed only where a wave doubles the cell. The softest mode there has 97% of its kinetic energy on Hf, and moves the atoms mostly perpendicular to c. Hf moves furthest."]}, "run_times": {"this_property": ["r²SCAN single point, 55 runs: from 17 s (16 atoms, 8×8×8 k-mesh) to 7.0 min (32 atoms, 256 k-points) on 16 vCPUs, summing to 3.3 h.", "phonopy, phonon spectrum and thermal properties from given force constants (16 atoms): 2 s on 4 vCPUs (AMD EPYC).", "phonopy, phonon density of states from given force constants (16 atoms): 1 s on 4 vCPUs (AMD EPYC).", "phonopy, phonon dispersion from given force constants (16 atoms): 2 s on 4 vCPUs (AMD EPYC).", "Together these used 53 vCPU-hours."]}}